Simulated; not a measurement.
{"formula": "Sr(BF4)3", "space_group": "P6_3/m", "property": "relaxed structure and formation energy", "method": {"name": "r²SCAN", "program": "dft", "known_error": "On oxides and halides in our tests, it missed measured formation enthalpies by 0.07 eV per atom and volumes by 1% on average. Its competing phases and elements may have used one too. Put on one zero, their energies agreed within 0.13 meV per atom in nine of ten, but about one magnetic run in fifty ended in another state."}, "notes": ["DFT took every step of the relaxation. No distortion of lower symmetry was looked for, except any that an order of spins or orbitals brings, so the crystal may be unstable against one.", "The hull is built from a list of measured and predicted phases of these elements, in the same method. Most of those were relaxed by a learned potential and then loosely by DFT, which in a few left the potential's cell as it was.", "The states at the Fermi level are averaged over about 0.1 eV.", "A label such as F1 counts that element's sites, in the structure's order.", "Our list of phases has no other structure of this formula, so none was compared.", "Without a U, r²SCAN can turn an insulating oxide or halide with moments into a metal.", "r²SCAN can give a metal moments that are too large, or that the real one lacks, and can choose the wrong order."], "caution": "Some of these results are doubtful; see the notes after them.", "structure": {"cell": {"a": 9.129, "c": 6.111}, "sites": [["Sr", "2c", "1/3", "2/3", 0.25], ["B", "6h", 0.3926, 0.099, 0.25], ["F", "6h", 0.021, 0.4657, 0.25], ["F", "6h", 0.2182, 0.023, 0.25], ["F", "12i", 0.2016, 0.7457, 0.5629]], "relaxed_in": "r²SCAN", "before_relaxation": {"source": "a calculated one from the Alexandria database", "space_group": "P6_3/m", "cell": {"a": 9.569, "c": 6.08}, "sites": [["Sr", "2c", "1/3", "2/3", 0.25], ["B", "6h", 0.3884, 0.0972, 0.25], ["F", "6h", 0.0362, 0.4504, 0.25], ["F", "6h", 0.2237, 0.0454, 0.25], ["F", "12i", 0.1925, 0.7311, 0.5598]]}}, "values": {"formation_energy_eV_per_atom": -3.092, "energy_above_hull_meV_per_atom": 53, "cohesive_energy_eV_per_atom": 5.02, "band_gap_eV": 0.0, "states_at_fermi_level_per_eV_per_atom": 0.71, "unenhanced_sommerfeld_coefficient_mJ_per_K2_per_mol_of_atoms": 1.67, "density_g_per_cm3": 2.62, "volume_Å3_per_atom": 13.78, "magnetic_order": "ferromagnetic", "kind_of_order_is_decided_in_this_method": false, "net_moment_μB_per_formula_unit": 1.0, "dimensions_of_bonding": 3, "is_polar": false, "nearest_neighbours_Å": {"B–F": 1.38, "Sr–F": 2.5}, "neighbours": {"Sr": "9 F (3 at 2.50 and 6 at 2.55 Å) [SrF₉ tricapped trigonal prism]", "B": "4 F (1 at 1.38, 1 at 1.40 and 2 at 1.41 Å)", "F1": "1 B at 1.40 Å and 1 Sr at 2.50 Å", "F2": "1 B at 1.38 Å", "F3": "1 B at 1.41 Å and 1 Sr at 2.55 Å"}, "lowest_mixture_of_other_formulas": [{"formula": "Sr(BF4)2", "space_group": "Pbca", "share_of_atoms": 0.688, "formation_energy_eV_per_atom": -3.481}, {"formula": "BF3", "space_group": "P2_1/c", "share_of_atoms": 0.25, "formation_energy_eV_per_atom": -2.998, "structure_is_from": "the Materials Project"}, {"formula": "F2", "space_group": "C2/c", "share_of_atoms": 0.062, "formation_energy_eV_per_atom": -0.048, "structure_is_from": "the Materials Project"}], "energy_above_that_mixture_meV_per_atom": 53}, "notes_on_the_results": {"notes": ["Started from a learned potential's guess instead, DFT ends with 24 of the 32 atoms over 0.15 Å from the places that are given, by up to 1.02 Å for F, in a cell that is strained by up to 5%. That is 81 meV higher for all 32 atoms together, though on another k-mesh.", "The formation energy is relative to fcc Sr (ferromagnetic in r²SCAN, unlike the real metal; the moments lower it by about 8 meV per atom), α-rhombohedral B and F₂ molecules.", "The magnetic order is undecided, since a rougher run with opposed spins, which are slight within the atomic spheres, ended near or below parallel spins and wasn't followed up.", "Any gap is under 0.05 eV. Its Fermi level lies less than 0.1 eV below a gap of about 9.5 eV, with 2 holes between them for every 32 atoms."]}, "run_times": {"relaxation_and_ground_state": ["The learned potential PET-MAD, first guess at the structure, which DFT may not use (32 atoms): 25 s on 4 vCPUs (AMD EPYC).", "r²SCAN single point, 25 runs: from 8 s (32 atoms, 96 k-points, light settings) to 2.3 min (32 atoms, 243 k-points, spin-polarised) on 16 vCPUs, summing to 13 min.", "r²SCAN relaxation, 5 runs (32 atoms): from 19 s (96 k-points, 6 steps) to 46 s (112 k-points, spin-polarised, 10 steps) on 16 vCPUs (AMD EPYC), summing to 2.1 min.", "r²SCAN single point with band energies, 2 runs (32 atoms, 288 k-points, spin-polarised): 36 s (bands at 24 k-points) and 62 s (bands at 96 k-points) on 16 vCPUs (AMD EPYC).", "Together these used 4.5 vCPU-hours."]}}